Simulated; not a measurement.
{"conductor": "CoSi2 (fluorite)", "boundary": "Σ11 (113)[1-10] symmetric tilt boundary", "disorientation_deg": 50.5, "series": ["The resistance of grain boundaries in CoSi2 (fluorite): symmetric tilt about [1-10]", "The resistance of grain boundaries in CoSi2 (fluorite): symmetric tilt about [11-2]", "The resistance of grain boundaries in CoSi2 (fluorite): the misorientation of the (113) twin, on other planes through [1-10]", "The resistance of the Σ11 (113)[1-10] symmetric tilt boundary in cubic conductors"], "method": "Landauer transmission at zero bias between two semi-infinite perfect crystals, from plane-wave PAW DFT in our DFT code, in r²SCAN, PBEsol and LAK (the meta-GGA of Lebeda, Aschebrock and Kümmel), all on one structure. The junction's potential comes from a slab of 181 atoms, with about 15 Å or more of each crystal, k-points that span 38 Å or more, a Gaussian smearing of 0.1 eV and no search for lower electronic states. The program then solved that slab again with Fermi–Dirac occupations at 300 K, on k-points that it chose for an error of 1% in the resistance (224 inequivalent ones in r²SCAN, where the table of runs counts the first run's). Each crystal's potential comes from a bulk run of its own. The plane waves fade out smoothly around 510 eV in r²SCAN, 390 eV in PBEsol and 570 eV in LAK. The conductance per area, G, is averaged over the electrons' energies at 300 K, with the atoms at rest, and is summed over 440 inequivalent k-points in r²SCAN, which the program refined. With G₁ and G₂ the perfect crystals' ballistic conductances, the specific resistance is 1/G − (1/G₁ + 1/G₂)/2, a formula that takes the arriving electrons' directions to be randomised. 1 fΩ m² is 10⁻¹⁵ Ω m².", "structure_found_by": "The clean boundary is flat, ordered and at 0 K. 2,272 trials on interatomic potentials, ranked by the learned potential PET-MAD, proposed its forms, at the crystal's own composition. r²SCAN relaxed the best in a periodic bicrystal, whose boundaries are about 12 Å apart, and this is the lowest that ended soundly, or the simplest that ties with it. It was then set between two perfect crystals at r²SCAN's lattice, which were held at the offset of that bicrystal's grains, and r²SCAN relaxed the 18 Å between them again, in a slab with about 7 Å or more of each.", "tests": "On 15 ordered grain boundaries in 11 conductors, 25 Å of each crystal in the slab changed the resistance by at most 0.5%. Relaxing a region about 10 Å thicker around each of those boundaries changed its resistance by at most 2%. As a second code, SIESTA with TBtrans repeated 200 of our smaller ordered boundaries in PBEsol, on the same structures and by the same formula. Of those, 95 had a guest, and 183 were drawn at random. It gave no result on 2 more. Our DFT code's whole resistance differed from SIESTA's by a median 1.3%, and by at most 20%.", "lab_check": "We found no usable measurement of the resistance of a boundary or fault in such a compound. On elemental metals' clean boundaries this method missed its lab check, as in earlier studies, since real polycrystals resisted up to several times as much.", "results": {"r²SCAN": {"specific_resistance_fOhm_m2": 1.96, "conductance_per_fOhm_m2": 0.3115, "perfect_crystal's_ballistic_conductance_per_fOhm_m2": 0.803, "percent_of_channels_reflected": 61.2, "program's_estimate_of_the_k_sum's_error_in_the_conductance_percent": 0.6}, "PBEsol": {"specific_resistance_fOhm_m2": 1.85, "conductance_per_fOhm_m2": 0.324, "perfect_crystal's_ballistic_conductance_per_fOhm_m2": 0.809, "percent_of_channels_reflected": 60.0, "program's_estimate_of_the_k_sum's_error_in_the_conductance_percent": 0.5}, "LAK": {"specific_resistance_fOhm_m2": 2.05, "conductance_per_fOhm_m2": 0.3027, "perfect_crystal's_ballistic_conductance_per_fOhm_m2": 0.796, "percent_of_channels_reflected": 62.0, "program's_estimate_of_the_k_sum's_error_in_the_conductance_percent": 0.6}}, "range_across_methods_as_percent_of_their_mean": 10.1, "resistivity_that_one_such_boundary_across_a_line_every_10_nm_would_add_uOhm_cm": {"r²SCAN": 19.6, "PBEsol": 18.5, "LAK": 20.5}, "copper_calculated_likewise": {"boundary": "Σ5 (210)[001] symmetric tilt boundary", "specific_resistance_fOhm_m2": {"r²SCAN": 0.142, "PBEsol": 0.14, "LAK": 0.146}, "this_boundary's_over_that": {"r²SCAN": 14, "PBEsol": 13, "LAK": 14}}, "the_boundary": {"about": "In r²SCAN, for the clean boundary in the periodic bicrystal. A bond joins unlike atoms within 2.88 Å. An atom is disturbed if its neighbours lie, as a root mean square, over a tenth of the shortest bond from their places in either grain.", "lattice_constants_A": [5.316, 5.316, 5.316], "energy_J_m2": 1.024, "excess_volume_A3_per_A2": 0.06, "repeat's_area_A2": 46.9, "the_boundary's_plane_is": "no mirror or glide plane", "disturbed_atoms_per_nm2": 44.8, "net_bonds_missing_per_nm2": -2.1, "shortest_distances_A": {"bicrystal": {"Co–Co": 2.54, "Co–Si": 2.19, "Si–Si": 2.24}, "bulk": {"Co–Co": 3.76, "Co–Si": 2.3, "Si–Si": 2.66}}}, "its_electrons": {"method": "r²SCAN", "percent_reflected_at_0.15_eV_below_the_Fermi_level_at_it_and_0.15_eV_above": [59, 61, 63]}, "structure": {"repeat_in_the_plane_A": [[7.5173, 0.0, 0.0], [1.8793, 6.233, 0.0]], "lower_crystal": {"fills_the_heights_below_A": 2.792, "vectors_A": [[-3.7587, 0.0, 0.0], [1.8793, -6.233, 0.0], [1.8793, -2.8332, 1.6027]], "atoms_A": [["Co", 1.879, 0.637, 0.388], ["Si", 1.879, 1.77, 2.391], ["Si", 1.879, 4.037, 6.398]]}, "atoms_between_A": [["Si", 3.759, 3.467, 3.197], ["Si", 7.516, 3.468, 3.198], ["Co", 7.514, 1.197, 3.588], ["Co", 3.761, 1.197, 3.587], ["Si", 5.638, 5.163, 4.002], ["Si", 1.876, 5.164, 4.001], ["Si", 5.638, 0.631, 4.787], ["Si", 1.878, 0.619, 4.764], ["Co", 3.758, 4.596, 5.215], ["Co", 7.516, 4.6, 5.218], ["Si", 7.508, 2.33, 5.585], ["Si", 3.765, 2.326, 5.588], ["Si", 1.879, 4.038, 6.417], ["Si", 5.636, 4.041, 6.426], ["Co", 1.877, 1.736, 6.753], ["Co", 5.637, 1.75, 6.798], ["Si", 3.752, 5.715, 7.22], ["Si", 7.523, 5.717, 7.222], ["Si", 7.522, 1.18, 7.967], ["Si", 3.75, 1.18, 7.97], ["Co", 5.636, 5.175, 8.489], ["Co", 1.879, 5.164, 8.49], ["Si", 1.884, 2.855, 8.683], ["Si", 5.632, 2.892, 8.749], ["Si", 7.447, 4.613, 9.67], ["Si", 3.837, 4.591, 9.687], ["Co", 7.547, 2.334, 10.004], ["Co", 3.732, 2.281, 10.017], ["Si", 7.493, 0.052, 10.477], ["Si", 5.649, 6.144, 10.596], ["Co", 1.883, 4.013, 10.766], ["Si", 1.879, 1.546, 10.955], ["Si", 5.643, 1.708, 10.957], ["Co", 7.589, 5.64, 12.007], ["Co", 3.699, 5.583, 12.057], ["Si", 3.632, 3.217, 12.121], ["Si", 7.643, 3.247, 12.122], ["Si", 5.652, 1.511, 13.185], ["Si", 1.867, 1.451, 13.216], ["Si", 5.648, 6.026, 13.472], ["Si", 1.869, 6.082, 13.576], ["Co", 3.752, 2.128, 14.111], ["Co", 7.526, 2.192, 14.132], ["Si", 3.76, 4.436, 14.38], ["Si", 7.515, 4.467, 14.383], ["Si", 5.629, 2.748, 15.352], ["Si", 1.889, 2.749, 15.366], ["Co", 5.635, 5.024, 15.548], ["Co", 1.88, 5.022, 15.576], ["Si", 7.517, 1.041, 16.123], ["Si", 3.759, 1.032, 16.127], ["Si", 7.511, 5.575, 16.843], ["Si", 3.763, 5.573, 16.843], ["Co", 5.636, 1.604, 17.314], ["Co", 1.881, 1.601, 17.32], ["Si", 5.639, 3.904, 17.64], ["Si", 1.879, 3.901, 17.648], ["Si", 7.517, 2.188, 18.496], ["Si", 3.759, 2.187, 18.497], ["Co", 3.761, 4.455, 18.855], ["Co", 7.515, 4.458, 18.857], ["Si", 5.639, 0.482, 19.305], ["Si", 1.879, 0.48, 19.308], ["Si", 5.637, 5.022, 20.073], ["Si", 1.881, 5.022, 20.071], ["Co", 7.518, 1.055, 20.495], ["Co", 3.759, 1.055, 20.494], ["Si", 3.76, 3.328, 20.881], ["Si", 7.518, 3.328, 20.879]], "upper_crystal": {"fills_the_heights_above_A": 21.286, "vectors_A": [[3.7587, 0.0, 0.0], [-1.8793, 6.233, 0.0], [-1.8793, 2.8332, 1.6027]], "atoms_A": [["Co", 7.518, 5.596, 12.471], ["Si", 7.518, 4.463, 14.475], ["Si", 7.518, 2.196, 18.481]]}}, "run_times": ["r²SCAN relaxation between two leads, in our DFT code (121 atoms): 16 s on one H200.", "r²SCAN transmission in our DFT code (181 atoms): 459 s on one H200.", "PBEsol transmission in our DFT code (181 atoms): 382 s on one H200.", "LAK transmission in our DFT code (181 atoms): 598 s on one H200."]}